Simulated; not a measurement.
{"formula": "Bi2MgS4", "space_group": "C2/m", "property": "effective masses", "method": {"name": "r²SCAN without spin–orbit coupling or phonons, as the bare bands' conductivity masses, averaged over each edge's carriers at 300 K", "program": "The DFT code and BoltzTraP2 26.3.1", "known_error": "Without spin–orbit coupling, masses in compounds of Tl, Pb, Bi, Po or At can be far off, and in our tests on two lead chalcogenides were about four times the measured ones or more."}, "notes": ["A carrier's mass is the harmonic mean over directions.", "The distance to the next band is the least at one k-point, among the states within 0.1 eV of the edge.", "Spin–orbit coupling on its heavy atoms can change the masses markedly.", "Coordinates of k are in the reciprocal axes of the conventional cell.", "The remaining notes are on the crystal's structure and ground state.", "Without spin–orbit coupling, the gap in r²SCAN of a compound of Pb, Bi or Po can be far wider than the real one, as it is in PbTe and Bi₂Te₃.", "With spin–orbit coupling a gap in r²SCAN is usually too narrow, so it needn't be nearer the real one than the gap without."], "values": {"electron_mass_mₑ": 0.4, "electron_masses_by_direction_mₑ": {"along b": 0.21, "at 2° from c": 0.52, "at 2° from the normal to the bc plane": 1.2}, "electron_density_of_states_mass_mₑ": 0.8, "effective_density_of_conduction_states_at_300_K_per_cm3": 1.8e+19, "conduction_bottom_at": "near k = (0.67, 0, 0)", "distance_to_the_next_conduction_band_eV": 0.04, "hole_mass_mₑ": 1.7, "hole_masses_by_direction_mₑ": {"at 4° from a": 0.95, "along b": 2.1, "at 4° from the normal to the ab plane": 3.5}, "hole_density_of_states_mass_mₑ": 2.3, "effective_density_of_valence_states_at_300_K_per_cm3": 8.8e+19, "valence_top_at": "near k = (0, 0.11, 0.5)", "distance_to_the_next_valence_band_eV": 0.15}, "structure": {"cell": {"a": 12.774, "b": 3.919, "c": 15.033, "beta": 114.83}, "sites": [["Bi", "4i", 0.222, 0, 0.37], ["Bi", "4i", 0.3532, 0, 0.1367], ["Mg", "2a", 0, 0, 0], ["Mg", "2c", 0, 0, 0.5], ["S", "4i", 0.0099, 0, 0.1717], ["S", "4i", 0.1659, 0, 0.6766], ["S", "4i", 0.3441, 0, 0.9605], ["S", "4i", 0.3936, 0, 0.5476]], "relaxed_in": "r²SCAN", "starting_structure": "a calculated one from the Open Quantum Materials Database"}, "ground_state": {"method": "r²SCAN", "program": "dft", "energy_above_hull_meV_per_atom": 0, "magnetic_order": "none"}, "run_times": {"this_property": ["r²SCAN single point with band energies, 5 runs (14 atoms, 36 k-points): from 8 s (bands at 64 k-points) to 20 s (bands at 320 k-points) on 16 vCPUs (AMD EPYC), summing to 75 s.", "r²SCAN single point with band energies, 2 runs (14 atoms, 36 k-points): 10 s (bands at 2 k-points) and 12 s (bands at 17 k-points) on 4 vCPUs (AMD EPYC).", "BoltzTraP2, band interpolation and Boltzmann transport (14 atoms, 5 bands, 567 irreducible k-points): 36 s on 4 vCPUs (AMD EPYC).", "Together these used 24 vCPU-minutes."]}}